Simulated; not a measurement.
{"property": "core-level binding energies and their shifts (XPS)", "surface": "bare β-Ga₂O₃(010)", "species": "WF6 (tungsten hexafluoride), after a reaction on the surface. It is split into F5W (bonded to the surface's Ga and O) and F (bonded to the surface's Ga). Within the adsorbate 1 W–F bond opened. Within the slab 2 Ga–O bonds opened and 2 Ga–O bonds formed.", "structure_from": "r²SCAN+rVV10 in our DFT code relaxed it, after a search with a learned potential. That search was for the whole adsorbate and met this product on the way, so other products may lie lower, and the barrier to it wasn't calculated. In that functional it lies at -3.55 eV from the clean slab and the free adsorbate.", "series": ["Core levels of the products of the adsorption of compounds of W on bare β-Ga₂O₃(010), changing the ligands", "Core levels of the products of the adsorption of the compounds MF6 on bare β-Ga₂O₃(010), changing the central atom M", "Core levels of the products of the adsorption of WF6 on bare oxides, changing the oxide", "Core levels of the products of the adsorption of WF6 on β-Ga₂O₃(010), changing how the surface is ended"], "slab": "The slab was cut from the bulk crystal, with 6 planes, of which the lowest 2 are held. Its back is bare and relaxed. Here its cell has 48 Ga, 72 O, W and 6 F in all, on 1.37 nm², which makes 0.73 of the added species per nm². The clean face is metastable, as a rearranged form of a slab of 120 atoms lies about 1.2 eV lower in r²SCAN+rVV10.", "definition": "A binding energy is the energy that takes one electron out of that atom's core shell, with the other electrons relaxed and the nuclei held, as in the main line of an X-ray photoelectron spectrum (XPS). It counts from the clean face's vacuum level, with the substrate's own lines held where they are on the clean face, as spectra are aligned in practice. A measured spectrum counts from the sample's Fermi level, and so lies several eV lower, so it's the distances between the lines here, the substrate's included, that compare with one. A shift is this line less the other, so that a positive one is a higher binding energy. Its initial-state part is the change in the depth of the shell's Kohn–Sham level without a hole, and its final-state part is the rest, which is negative where the hole is better screened. Satellites, multiplets and vibrations are left out.", "method": "Plane-wave PAW DFT in VASP 6.6.1, in r²SCAN, HSE06 and PBEsol, all on that one structure, with a cutoff of 450 eV, real-space projectors, Gaussian smearing of 0.05 eV, the Γ point, and the Coulomb kernel cut off across the vacuum. The PAW files are Ga_d, O, W_sv_GW and F. Each energy is the difference of two self-consistent total energies, with and without the hole (ΔSCF). The hole is spherical and has no spin, and the rest of the core is frozen. The runs have no spin. The electron leaves the slab. Our own classical correction turns the thin slab, with a hole in every cell, into a thick solid with one hole. It treats the hole as a charge in a layered dielectric (after Komsa and Pasquarello, Phys. Rev. Lett. 110, 095505, 2013), whose permittivity is the slab's own answer to a field in r²SCAN. With a hole the bands' fillings are held, with few or no empty bands, so VASP's warnings of too few bands and of their order are expected. The energy is minimised until a step gains under 3 meV, or for at most 16 steps (twice, if those still gain over 30), in PBEsol from the ground state's orbitals, and then in each other functional from the last one's. That aims at the state which grows out of the ground state, though where the hole pulls an empty level down, electrons can drift into it. Charges are Bader's, from critic2, and count the hole's own. They're only a rough guide to a shift, since a hole makes its atom's basin swell, and the border between two atoms of one element moves easily. So a species' gain of Bader electrons overstates what the hole draws from the slab, most of all where its atom is bonded to the surface. A bond here is a distance within about 0.4 Å of the sum of two covalent radii.", "scale": "The calculation gives only differences, so each functional is made to match one measured line of each element, which no shift depends on: W 4f7/2 at 31.4 eV from the Fermi level in tungsten (as given by the X-Ray Data Booklet), with HSE06 made to match r²SCAN on a smaller cell of it; F 1s at 694.31 eV in HF gas (as given by Beach, 1985); Ga 2p3/2 at 1116.4 eV from the Fermi level in gallium (as given by the X-Ray Data Booklet), with HSE06 made to match r²SCAN on GaMe3 gas instead; O 1s at 539.9 eV in H2O gas (as given by Ozaki et al., 2016). ", "known_errors": "Our lab check was on OH, water and small molecules on oxides, half of them on TiO₂. r²SCAN missed 14 measured shifts between two lines of one element in one sample by 0.30 eV on average, or 11% of their mean size (HSE06 by 0.31 eV and PBEsol by 0.29 eV), and by 1.1 at most, and had the right sign in 14 of the 14 of 0.2 eV or more. It missed 4 distances between lines of unlike elements by 0.34 eV on average, or 0.16% (HSE06 by 0.26 eV and PBEsol by 0.53 eV), and by 0.5 at most. That met our own marks. It had no case like this one, with such a species on this sort of substrate, so these values' errors may be larger. A transition metal's own line in a compound is less sure: r²SCAN missed 6 measured shifts of Ti, Cr, Fe and Co between gases by 0.45 eV on average, or 18% (HSE06 by 0.30 eV). The scale of W and Ga is set in a metallic crystal, and carries over to other materials less well. On such scales r²SCAN's binding energies of gases were off from measurements by -0.1 to +0.1 eV for Sn, -1.2 to -0.3 eV for Ti, -1.1 to -0.3 eV for Cr, +0.3 to +0.4 eV for Fe and +0.2 to +0.9 eV for Co (at most 0.3%), and no other element was tested. A distance between such a line and another element's has that error too, and shifts between like compounds should be surer. On the molecules by which we chose the PAW files, r²SCAN's shifts differed on average from those of all-electron PySCF, whose whole core relaxes, by 0.07 eV for W (1%; 4 molecules; 0.03 eV in the final-state part alone), 0.03 eV for F (3%; 8 molecules; 0.01 eV in the final-state part alone), 0.04 eV for Ga (2%; 4 molecules; 0.29 eV in the final-state part alone) and 0.03 eV for O (2%; 8 molecules; 0.05 eV in the final-state part alone). In tests on a few insulators and semiconductors, a line moved by 0.03 eV on average and 0.16 at most with the holes twice as far apart, at the same coverage (21 holes, in PBEsol); by 0.03 eV on average and 0.10 at most with a thicker slab (9 holes, in PBEsol); by 0.01 eV on average and 0.08 at most with a finer k-mesh (15 holes, in PBEsol); by 0.03 eV on average and 0.13 at most with a cutoff of 600 eV and exact projectors (9 holes, in r²SCAN). Between our thin slabs of one compound, the distance of the substrate's own lines from each other varies by up to about 0.4 eV (0.7 in SrTiO₃). No shift of a surface species from a free molecule was checked against measurements, and such a one also has the error of the face's vacuum level. The lines are for this coverage, and include the field of the species in the other cells. In three PBEsol tests outside metals, a quarter of the coverage moved a line by 0.14 to 0.37 eV, or 14 to 27% of the species' change to the vacuum level. A line also depends on its structure: bonds 0.02 Å shorter moved one molecule's Hf 4f by 0.22 eV.", "not_calculated": "The lines of 3 further sorts of atom in or beside the species.", "substrate": {"about": "Its own lines are of a hole on one atom near the clean slab's middle, which is only 4 Å under its outermost atoms, moved by their initial-state shifts to the mean of that element's atoms there.", "binding_energy_eV": {"Ga 2p3/2": {"r²SCAN": 1123.11, "HSE06": 1123.21, "PBEsol": 1122.89}, "O 1s": {"r²SCAN": 536.34, "HSE06": 536.29, "PBEsol": 536.42}}, "standard_deviation_of_those_atoms'_levels_in_r²SCAN_eV": {"Ga": 0.11, "O": 0.21}, "electronic_permittivity_in_the_slab's_middle_in_r²SCAN": 3.9, "change_of_the_vacuum_level_from_the_clean_face's_in_r²SCAN_eV": 0.84}, "lines": [{"line": "W 4f7/2", "atom": "W1", "which_is": "W in F5W, bonded to 5 F, and to 2 O of the surface", "atoms_like_it_with_itself": 1, "bond_lengths_ang": {"F": [1.83, 1.86, 1.87, 2.06, 2.28], "surface O": [1.81, 1.97]}, "height_over_the_clean_face's_outermost_heavy_atom_ang": 1.6, "doubt": "Its energy was slow to settle, probably as electrons drifted into a level that the hole pulls down. So every functional's value may include some or all of that transfer, and a measured line may be split, or lie higher. The functionals differ by over 1 eV, which is far more than usual.", "binding_energy_eV": {"r²SCAN": 42.82, "HSE06": 43.4, "PBEsol": 42.33}, "shifts": [{"from": "free WF6's W bonded to 6 F", "eV": {"r²SCAN": -3.05, "HSE06": -3.04, "PBEsol": -2.85}, "initial-state_part_in_r²SCAN_eV": -0.92, "final-state_part_in_r²SCAN_eV": -2.13}], "in_r²SCAN": {"bader_charge_without_and_with_the_hole_e": [3.26, 3.06], "species'_gain_of_bader_electrons_with_the_hole": 0.72, "correction_for_the_hole's_images_already_included_eV": 2.3}}, {"line": "F 1s", "atom": "F2", "which_is": "F in F5W, bonded to W, and to Ga of the surface", "atoms_like_it_with_itself": 1, "bond_lengths_ang": {"W": [2.28], "surface Ga": [1.84]}, "height_over_the_clean_face's_outermost_heavy_atom_ang": 1.6, "binding_energy_eV": {"r²SCAN": 690.88, "HSE06": 690.85, "PBEsol": 690.84}, "shifts": [{"from": "free WF6's F bonded to W", "eV": {"r²SCAN": -2.52, "HSE06": -2.6, "PBEsol": -2.5}, "initial-state_part_in_r²SCAN_eV": -1.34, "final-state_part_in_r²SCAN_eV": -1.18}], "in_r²SCAN": {"bader_charge_without_and_with_the_hole_e": [-0.7, 0.0], "species'_gain_of_bader_electrons_with_the_hole": 0.29, "correction_for_the_hole's_images_already_included_eV": 2.38}}, {"line": "F 1s", "atom": "F3", "which_is": "F in F5W, bonded to W, and to Ga of the surface", "atoms_like_it_with_itself": 1, "bond_lengths_ang": {"W": [2.06], "surface Ga": [1.9]}, "height_over_the_clean_face's_outermost_heavy_atom_ang": 1.1, "binding_energy_eV": {"r²SCAN": 691.34, "HSE06": 691.32, "PBEsol": 691.29}, "shifts": [{"from": "free WF6's F bonded to W", "eV": {"r²SCAN": -2.05, "HSE06": -2.13, "PBEsol": -2.05}, "initial-state_part_in_r²SCAN_eV": -0.89, "final-state_part_in_r²SCAN_eV": -1.16}], "in_r²SCAN": {"bader_charge_without_and_with_the_hole_e": [-0.71, -0.02], "species'_gain_of_bader_electrons_with_the_hole": 0.26, "correction_for_the_hole's_images_already_included_eV": 2.33}}, {"line": "F 1s", "atom": "F4", "which_is": "F, bonded to Ga of the surface", "atoms_like_it_with_itself": 1, "bond_lengths_ang": {"surface Ga": [1.75]}, "height_over_the_clean_face's_outermost_heavy_atom_ang": 1.6, "binding_energy_eV": {"r²SCAN": 689.14, "HSE06": 689.05, "PBEsol": 689.2}, "shifts": [{"from": "free WF6's F bonded to W", "eV": {"r²SCAN": -4.26, "HSE06": -4.4, "PBEsol": -4.14}, "initial-state_part_in_r²SCAN_eV": -3.45, "final-state_part_in_r²SCAN_eV": -0.81}], "in_r²SCAN": {"bader_charge_without_and_with_the_hole_e": [-0.73, 0.03], "species'_gain_of_bader_electrons_with_the_hole": 0.22, "correction_for_the_hole's_images_already_included_eV": 2.36}}, {"line": "F 1s", "atom": "F5", "which_is": "F in F5W, bonded to W", "atoms_like_it_with_itself": 1, "bond_lengths_ang": {"W": [1.86]}, "height_over_the_clean_face's_outermost_heavy_atom_ang": 2.7, "doubt": "Its energy was slow to settle, probably as electrons drifted into a level that the hole pulls down. So every functional's value may include some or all of that transfer, and a measured line may be split, or lie higher. ", "binding_energy_eV": {"r²SCAN": 690.66, "HSE06": 690.69, "PBEsol": 690.65}, "shifts": [{"from": "free WF6's F bonded to W", "eV": {"r²SCAN": -2.74, "HSE06": -2.76, "PBEsol": -2.69}, "initial-state_part_in_r²SCAN_eV": -1.36, "final-state_part_in_r²SCAN_eV": -1.38}], "in_r²SCAN": {"bader_charge_without_and_with_the_hole_e": [-0.56, 0.06], "species'_gain_of_bader_electrons_with_the_hole": 0.33, "correction_for_the_hole's_images_already_included_eV": 2.51}}, {"line": "F 1s", "atom": "F6", "which_is": "F in F5W, bonded to W", "atoms_like_it_with_itself": 2, "bond_lengths_ang": {"W": [1.87]}, "height_over_the_clean_face's_outermost_heavy_atom_ang": 1.7, "binding_energy_eV": {"r²SCAN": 691.11, "HSE06": 691.13, "PBEsol": 691.05}, "shifts": [{"from": "free WF6's F bonded to W", "eV": {"r²SCAN": -2.29, "HSE06": -2.32, "PBEsol": -2.29}, "initial-state_part_in_r²SCAN_eV": -0.84, "final-state_part_in_r²SCAN_eV": -1.45}], "in_r²SCAN": {"bader_charge_without_and_with_the_hole_e": [-0.6, 0.04], "species'_gain_of_bader_electrons_with_the_hole": 0.31, "correction_for_the_hole's_images_already_included_eV": 2.41}}, {"line": "Ga 2p3/2", "atom": "Ga7", "which_is": "surface Ga bonded to 3 O, and to F of the species", "atoms_like_it_with_itself": 1, "bond_lengths_ang": {"O": [1.76, 1.91, 1.96], "species F": [1.75]}, "height_over_the_clean_face's_outermost_heavy_atom_ang": 0.1, "binding_energy_eV": {"r²SCAN": 1122.49, "HSE06": 1122.57, "PBEsol": 1122.33}, "shifts": [{"from": "the substrate's own line", "eV": {"r²SCAN": -0.62, "HSE06": -0.64, "PBEsol": -0.57}, "initial-state_part_in_r²SCAN_eV": -0.94, "final-state_part_in_r²SCAN_eV": 0.32}], "in_r²SCAN": {"bader_charge_without_and_with_the_hole_e": [1.92, 2.33], "correction_for_the_hole's_images_already_included_eV": 2.2}}, {"line": "Ga 2p3/2", "atom": "Ga8", "which_is": "surface Ga bonded to 3 O, and to F of the species", "atoms_like_it_with_itself": 2, "bond_lengths_ang": {"O": [1.76, 1.83, 1.88], "species F": [1.9]}, "height_over_the_clean_face's_outermost_heavy_atom_ang": -0.1, "binding_energy_eV": {"r²SCAN": 1123.2, "HSE06": 1123.31, "PBEsol": 1123.02}, "shifts": [{"from": "the substrate's own line", "eV": {"r²SCAN": 0.09, "HSE06": 0.09, "PBEsol": 0.13}, "initial-state_part_in_r²SCAN_eV": -0.12, "final-state_part_in_r²SCAN_eV": 0.21}], "in_r²SCAN": {"bader_charge_without_and_with_the_hole_e": [1.94, 2.35], "range_of_the_like_atoms'_initial-state_shifts_from_this_one_eV": [0.0, 0.62], "correction_for_the_hole's_images_already_included_eV": 2.18}}, {"line": "O 1s", "atom": "O9", "which_is": "surface O bonded to 2 Ga, and to W of the species", "atoms_like_it_with_itself": 1, "bond_lengths_ang": {"Ga": [1.89, 1.9], "species W": [1.97]}, "height_over_the_clean_face's_outermost_heavy_atom_ang": -0.2, "binding_energy_eV": {"r²SCAN": 537.09, "HSE06": 537.14, "PBEsol": 537.14}, "shifts": [{"from": "the substrate's own line", "eV": {"r²SCAN": 0.75, "HSE06": 0.84, "PBEsol": 0.72}, "initial-state_part_in_r²SCAN_eV": 0.72, "final-state_part_in_r²SCAN_eV": 0.03}], "in_r²SCAN": {"bader_charge_without_and_with_the_hole_e": [-1.21, -0.76], "correction_for_the_hole's_images_already_included_eV": 2.25}}, {"line": "O 1s", "atom": "O10", "which_is": "surface O bonded to Ga, and to W of the species", "atoms_like_it_with_itself": 1, "bond_lengths_ang": {"Ga": [1.89], "species W": [1.81]}, "height_over_the_clean_face's_outermost_heavy_atom_ang": 0.7, "binding_energy_eV": {"r²SCAN": 537.39, "HSE06": 537.45, "PBEsol": 537.42}, "shifts": [{"from": "the substrate's own line", "eV": {"r²SCAN": 1.05, "HSE06": 1.16, "PBEsol": 0.99}, "initial-state_part_in_r²SCAN_eV": 1.22, "final-state_part_in_r²SCAN_eV": -0.17}], "in_r²SCAN": {"bader_charge_without_and_with_the_hole_e": [-1.04, -0.66], "correction_for_the_hole's_images_already_included_eV": 2.33}}, {"line": "Ga 2p3/2", "atom": "Ga11", "which_is": "surface Ga bonded to 5 O", "atoms_like_it_with_itself": 1, "bond_lengths_ang": {"O": [1.86, 1.9, 1.9, 1.99, 2.0]}, "height_over_the_clean_face's_outermost_heavy_atom_ang": -1.8, "binding_energy_eV": {"r²SCAN": 1123.49, "HSE06": 1123.63, "PBEsol": 1123.26}, "shifts": [{"from": "the substrate's own line", "eV": {"r²SCAN": 0.38, "HSE06": 0.42, "PBEsol": 0.36}, "initial-state_part_in_r²SCAN_eV": 0.4, "final-state_part_in_r²SCAN_eV": -0.02}], "in_r²SCAN": {"bader_charge_without_and_with_the_hole_e": [1.96, 2.35], "correction_for_the_hole's_images_already_included_eV": 2.09}}], "agreement_of_the_functionals": {"shifts_whose_sign_they_agree_on": 10, "shifts_whose_sign_they_disagree_on": 0, "other_shifts_within_0.1_eV_of_zero_in_one_or_more": 1, "their_mean_span": "0.11 eV, or 6% of the shifts' mean size"}, "clean_face's_top_atoms'_binding_energies_in_r²SCAN_eV": ["O bonded to 2 Ga, 0.0 Å deep: 535.48", "Ga bonded to 3 O, 0.4 Å deep: 1123.61", "O bonded to 3 Ga, 0.0 Å deep: 536.66", "Ga bonded to 4 O, 0.4 Å deep: 1123.31", "Ga bonded to 6 O, 1.5 Å deep: 1123.10", "O bonded to 4 Ga, 1.7 Å deep: 536.50", "Ga bonded to 4 O, 1.5 Å deep: 1122.93", "O bonded to 3 Ga, 1.7 Å deep: 536.18"], "structure": {"about": "In Å, with z along the outward normal. The atoms with lines are numbered, and the rest of the species and the slab's nearest atoms follow.", "cell_ang": [[11.595, 0.0, 0.0], [-2.913, 11.854, 0.0], [0.0, 0.0, 21.0]], "atoms": ["W1 0.00 0.00 0.00", "F2 1.76 1.45 -0.02", "F3 -0.66 1.87 -0.53", "F4 -3.13 2.08 -0.06", "F5 -0.46 -1.44 1.08", "F6 1.58 -0.99 0.11", "Ga7 -4.13 1.98 -1.48", "Ga8 -0.61 3.34 -1.73", "O9 0.73 0.16 -1.82", "O10 -1.49 -0.52 -0.88", "Ga11 -0.33 0.34 -3.39", "F -0.16 0.92 1.57", "O 0.90 4.24 -1.63", "O -5.05 0.49 -1.69", "O -2.04 4.48 -1.73", "Ga 2.40 1.03 -1.70", "O 0.88 0.31 -4.79", "O -0.57 2.22 -3.24", "Ga -1.97 -2.03 -1.92", "O -3.22 2.25 -3.15", "O -4.70 3.84 -1.68", "O -0.61 -1.63 -3.26", "O -1.80 0.17 -4.72", "Ga -3.44 4.13 -3.18", "Ga -0.39 0.34 -6.23", "O 2.39 2.20 -3.11", "O 2.46 -1.74 -3.37", "O -6.51 2.43 -3.27", "Ga -6.19 0.43 -3.09", "Ga -0.51 3.27 -4.78", "O 3.86 -0.01 -1.71", "Ga 2.08 4.15 -2.99", "Ga -2.07 -1.82 -4.81", "Ga -6.39 3.99 -2.26", "O -3.26 -1.69 -3.23", "Ga 3.78 -1.84 -2.01"]}, "run_times": ["the ground state of a slab in VASP, in PBEsol and then r²SCAN and then HSE06, with its answer to a field (127 atoms): 4,298 s on 16 vCPUs (AMD EPYC).", "a core hole of a slab in VASP, in PBEsol and then r²SCAN and then HSE06, 11 runs (127 atoms): 1,916 to 3,173 s each on 16 vCPUs (AMD EPYC, Intel Xeon)."]}